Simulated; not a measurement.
{"formula": "Co", "space_group": "P6_3/mmc", "property": "the elastic constants, and the bulk, shear and Young's moduli, in a hybrid", "method": {"name": "small strains in a hybrid, starting from the crystal as relaxed in B3LYP", "program": "dft", "run_in": "B3LYP", "in_general": "The crystal is strained slightly along each independent direction, in the hybrid that relaxed it and its own magnetic order. Each cell's atoms are relaxed on a coarse k-mesh, and r²SCAN's change of stress on a fine one corrects for that, except in a magnetic or correlated insulator, or where a strain nearly closes r²SCAN's gap. The moduli are Hill's means at 0 K. The DFT code relaxes the crystal and each strained cell's atoms, and gives the stresses. Our own scripts combine them and fit the constants.", "caveats": ["Those differ slightly, which adds to the error of any difference between the runs, and can by itself fail a check."]}, "caution": "Some of these results are doubtful; see the notes after them.", "values": {"bulk_modulus_in_GPa": null, "shear_modulus_in_GPa": null, "Young's_modulus_in_GPa": null}, "structure": {"cell": {"a": 2.515, "c": 4.046}, "sites": [["Co", "2c", "1/3", "2/3", 0.25]], "relaxed_in": "B3LYP", "starting_structure": "a measured one from the Crystallography Open Database"}, "notes_on_the_results": {"notes": ["There are no reliable elastic constants in B3LYP. A strained cell lies 99.7 meV per atom lower than it would if its stress were linear in the strain, so the stresses give no reliable elastic constants. That can happen where a strain lets an open shell's orbitals or spins settle into another state, or where the crystal is near an instability.", "A linear fit to the stresses all the same gives, in GPa, C₁₁ = 116, C₁₂ = −102, C₁₃ = 154, C₃₃ = 257, C₄₄ = 18.1 (atoms relaxed under strains of about 2%, x along a and y in the plane of a and b). By those the crystal would be mechanically unstable. These numbers may be far off, and don't count as results."]}, "run_times": {"this_calculation": ["r²SCAN relaxation in a fixed cell for the elastic constants, 5 runs (2 atoms, 20,480 k-points, spin-polarised): from 22 s (1 step) to 13 min (10 steps) on 16 vCPUs, summing to 20 min.", "B3LYP relaxation in a fixed cell for the elastic constants, 5 runs (2 atoms, 2,560 k-points, spin-polarised): from 1.8 min (1 step) to 51 min (7 steps) on 16 vCPUs, summing to 89 min.", "r²SCAN single point for the elastic constants, 9 runs (2 atoms, spin-polarised): from 7 s (2,560 k-points) to 25 s (3,564 k-points) on 4 vCPUs, summing to 2.1 min.", "r²SCAN single point for the elastic constants, 3 runs (2 atoms, 20,480 k-points, spin-polarised): 33 to 58 s each on 4 vCPUs, summing to 2.1 min.", "r²SCAN single point for the elastic constants, 2 runs (2 atoms, 20,480 k-points, spin-polarised): 41 to 46 s each on 16 vCPUs (AMD EPYC).", "B3LYP single point for the elastic constants, 4 runs (2 atoms, 3,564 k-points, spin-polarised): 2.3 to 12 min each on 16 vCPUs, summing to 26 min.", "Together these used 37 vCPU-hours."]}}